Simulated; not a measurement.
{"material": "Pbcn BiVO₄(010) on R-3c GaF₃(01-12)", "family": "junctions of semiconductors and insulators", "design": {"substrate": "GaF3", "film": "BiVO4 Pbcn", "fit": 1}, "method": "One abrupt interface between two stoichiometric slabs in vacuum, at 0 K, with the film strained to the substrate. Indices are on the axes of each space group's standard setting. Each crystal was relaxed beforehand in r²SCAN+rVV10 in VASP. The learned potential PET-MAD ranked its faces and endings, and with D3 chose the arrangement, and but for magnetic metals and some other magnets set the film's thinning and inner displacements and each slab's far face, which DFT holds as they are. r²SCAN+rVV10 in our DFT code (PAW, 480 eV, dipole correction) relaxed up to 6 Å on each side of the interface, and the same atoms of each slab alone, for up to three pairs of endings. The values are those of the pair with the highest work of separation less the cost of its two cuts, which is the potential's less what the bare slabs gain in DFT. Band edges are those of the unstrained bulk crystals in HSE06, plus any spin–orbit shift from r²SCAN in VASP, lined up by the atoms' potentials in each slab's middle, and followed to the interface along any field there.", "check_against_measurements": {"summary": "The valence offsets were compared with published measurements on 103 pairs, whatever face was measured, and the conduction offsets on 40, many of them derived from measured gaps. They were 0.91 and 0.93 eV off (root mean square). Half of the valence offsets were within 0.38 eV, but 19 missed by over 1 eV, and the worst by 3.9 eV. Sorted afterwards, those with a face that is said to be made neutral by a partly filled plane, or with a warning of a field, did no better than predicting no change, and those with a gap of over 6 eV were about 1.2 eV off. The work and the dipole are unchecked. About a fifth of the library was added after this comparison: most of its magnets, ordered alloys and semimetals, every crystal of over 24 atoms, and those with Pr, Nd or a noble gas.", "properties": {"valence offset": {"bar": "missed, with a mean error in a change of 0.92 eV, against a bar of 0.35 and 1.76 for predicting no change", "least_change_taken_as_resolved": "0.95 eV"}, "conduction offset": {"bar": "missed, with a mean error in a change of 0.70 eV, against a bar of 0.35 and 1.42 for predicting no change", "least_change_taken_as_resolved": "0.95 eV"}}}, "warnings": ["Nothing tests how far the two crystals would react in time, or whether this interface could be grown. Other faces, endings or oxygen contents can give very different values."], "caution": "Some of these results are doubtful; see the notes after them.", "substrate": {"formula": "GaF3", "space_group": "R-3c", "lattice_lengths_A": [4.829, 4.829, 13.186], "face": "(01-12)", "cells_in_the_ending": 1, "outer_planes_before_relaxing": "F, F₂ at 1.3 Å, Ga₂ at 1.8 Å, F₂ at 2.2 Å (the cut goes through a plane of F₂, and leaves it partly filled, with F)", "on_the_relaxed_bare_face": "each element's outermost atom lies at a depth of 0.0 Å for F and 1.6 Å for Ga", "hse06_gap_eV": 7.76, "r2scan_rvv10_gap_without_spin_orbit_coupling_eV": 6.19, "spin_orbit_coupling_included": true, "bare_ionisation_energy_eV": 13.35, "bare_electron_affinity_eV": 5.59}, "film": {"formula": "BiVO4", "space_group": "Pbcn", "lattice_lengths_A": [5.014, 11.925, 5.257], "face": "(010)", "cells_in_the_ending": 1, "outer_planes_before_relaxing": "O₂, BiV at 1.0 Å, O₂ at 1.9 Å, O₂ at 2.7 Å", "on_the_relaxed_bare_face": "each element's outermost atom lies at a depth of 0.0 Å for O, 1.0 Å for V and 1.0 Å for Bi", "note": "The lattice lengths are the unstrained crystal's, and the bare levels the strained film's.", "hse06_gap_eV": 3.55, "r2scan_rvv10_gap_without_spin_orbit_coupling_eV": 2.7, "spin_orbit_coupling_included": true, "bare_ionisation_energy_eV": 8.16, "bare_electron_affinity_eV": 4.61}, "fit": "1 cell of BiVO₄(010) on 1 of GaF₃(01-12), with [100] along [2-1-10], in 25.1 Å² and 96 atoms; the film is strained by −1.0% and −3.7% in the plane and +2.1% along its normal", "values": {"valence_offset_eV": 2.85, "conduction_offset_eV": -1.37, "work_of_separation_J_per_m2": 1.11, "shortest_distance_across_A": 1.96, "interface_dipole_eV": -2.35, "alignment": "straddling (type I), with the lower conduction edge in BiVO₄ and the higher valence edge in BiVO₄"}, "standard_errors": {}, "definitions": {"valence_offset_eV": "The film's valence edge less the substrate's.", "conduction_offset_eV": "The film's conduction edge less the substrate's.", "work_of_separation_J_per_m2": "The energy to part the interface into two relaxed slabs, with the film still strained.", "shortest_distance_across_A": "The shortest distance between an atom of the substrate and one of the film.", "interface_dipole_eV": "How far joining raises the film's levels against the substrate's, from where a common vacuum level puts them."}, "search": ["the learned potential PET-MAD, with D3's dispersion, relaxed 32 placings, and has a work of separation of 1.06 J/m² for this one", "GaF₃ ends, before relaxing and in one cell of its face, in F, F₂ at 1.3 Å, Ga₂ at 1.8 Å, F₂ at 2.2 Å (the cut goes through a plane of F₂, and leaves it partly filled, with F)", "BiVO₄ ends, before relaxing and in one cell of its face, in O₂, BiV at 1.0 Å, O₂ at 1.9 Å, O₂ at 2.7 Å"], "other_endings": [], "bonding": "shortest distance across 1.96 Å (O–Ga, the film's atom first); contacts within 1.17 times their covalent radii and 0.7 Å of both atoms' shortest: O–Ga 4.0 per nm² at 1.96 Å, Bi–F 4.0 per nm² at 2.32 Å", "structure": {"cell_A": [[4.829, 0.0, 0.0], [0.0, 5.205, 0.0], [0.0, 0.0, 60.48]], "symbols": "F F F Ga Ga F F F F F F Ga Ga F F F F F F Ga Ga F F F F F F Ga Ga F F F F F F Ga Ga F F F F F F Ga Ga F F F O O Bi V O O O O V Bi O O O O Bi V O O O O V Bi O O O O Bi V O O O O V Bi O O O O Bi V O O O O V Bi O O", "substrate_atoms": 48, "positions_from_the_learned_potential_A": [[1.8, 4.51, 7.81], [4.04, 0.24, 9.09], [3.49, 2.79, 9.03], [2.46, 4.38, 9.42], [4.83, 1.75, 9.76], [0.97, 3.29, 10.04], [1.56, 0.81, 10.02], [4.11, 1.61, 11.44], [3.03, 4.22, 11.28], [1.52, 2.46, 12.65], [0.89, 5.07, 12.64], [0.01, 1.45, 13.17], [2.43, 4.06, 13.09], [3.29, 0.45, 13.61], [3.95, 3.06, 13.61], [1.76, 3.87, 14.89], [0.66, 1.27, 14.89], [3.95, 4.69, 16.18], [3.29, 2.08, 16.18], [2.41, 3.69, 16.66], [0.0, 1.09, 16.66], [0.88, 2.69, 17.14], [1.54, 0.09, 17.14], [4.17, 0.91, 18.42], [3.07, 3.51, 18.42], [1.54, 1.72, 19.71], [0.88, 4.32, 19.71], [0.0, 0.72, 20.19], [2.41, 3.33, 20.19], [3.29, 4.93, 20.67], [3.95, 2.33, 20.67], [1.76, 3.15, 21.96], [0.66, 0.54, 21.96], [3.95, 3.96, 23.24], [3.29, 1.36, 23.24], [2.42, 2.96, 23.73], [0.0, 0.36, 23.69], [0.88, 1.96, 24.19], [1.52, 4.56, 24.21], [4.16, 0.23, 25.45], [3.01, 2.75, 25.53], [1.51, 1.03, 26.84], [0.83, 3.58, 26.75], [4.8, 0.0, 27.17], [2.36, 2.63, 27.34], [3.26, 4.25, 27.58], [3.93, 1.61, 27.81], [0.57, 4.98, 28.91], [0.56, 0.01, 52.66], [3.9, 2.27, 52.67], [2.25, 3.76, 51.7], [4.66, 1.16, 51.7], [1.08, 2.03, 50.78], [3.43, 0.29, 50.75], [3.41, 2.91, 49.89], [1.1, 4.61, 49.89], [4.66, 3.77, 49.02], [2.25, 1.16, 48.9], [3.93, 4.86, 47.98], [0.56, 2.67, 47.99], [3.03, 2.19, 46.6], [1.46, 0.13, 46.6], [4.66, 3.76, 45.72], [2.24, 1.16, 45.52], [3.47, 0.27, 44.64], [1.01, 2.05, 44.65], [1.01, 4.66, 43.84], [3.47, 2.88, 43.84], [2.24, 3.76, 42.97], [4.65, 1.16, 42.77], [1.46, 2.73, 41.89], [3.03, 4.79, 41.89], [0.61, 0.13, 40.52], [3.87, 2.19, 40.51], [2.24, 3.76, 39.63], [4.66, 1.16, 39.43], [1.06, 2.05, 38.56], [3.43, 0.27, 38.56], [3.43, 2.87, 37.76], [1.07, 4.65, 37.75], [4.66, 3.76, 36.88], [2.25, 1.16, 36.69], [3.87, 4.79, 35.8], [0.61, 2.73, 35.8], [2.97, 2.28, 34.46], [1.52, 0.03, 34.39], [4.64, 3.77, 33.48], [2.25, 1.18, 33.41], [3.53, 0.39, 32.54], [0.98, 1.98, 32.55], [0.86, 4.46, 31.49], [3.33, 2.98, 31.59], [2.23, 3.79, 30.54], [4.68, 1.11, 30.65], [1.89, 2.67, 29.27], [2.96, 5.16, 29.96]], "relaxed_positions_A": [[1.8, 4.51, 7.81], [4.04, 0.24, 9.09], [3.49, 2.79, 9.03], [2.46, 4.38, 9.42], [4.83, 1.75, 9.76], [0.97, 3.29, 10.04], [1.56, 0.81, 10.02], [4.11, 1.61, 11.44], [3.03, 4.22, 11.28], [1.52, 2.46, 12.65], [0.89, 5.07, 12.64], [0.01, 1.45, 13.17], [2.43, 4.06, 13.09], [3.29, 0.45, 13.61], [3.95, 3.06, 13.61], [1.76, 3.87, 14.89], [0.66, 1.27, 14.89], [3.95, 4.69, 16.18], [3.29, 2.08, 16.18], [2.41, 3.69, 16.66], [0.0, 1.09, 16.66], [0.88, 2.69, 17.14], [1.54, 0.09, 17.14], [4.17, 0.91, 18.42], [3.07, 3.51, 18.42], [1.54, 1.72, 19.71], [0.88, 4.32, 19.71], [0.0, 0.72, 20.19], [2.41, 3.33, 20.19], [3.29, 4.93, 20.67], [3.95, 2.33, 20.67], [1.76, 3.15, 21.96], [0.66, 0.54, 21.96], [3.95, 3.96, 23.24], [3.29, 1.36, 23.24], [2.42, 2.96, 23.74], [0.0, 0.36, 23.69], [0.88, 1.96, 24.18], [1.53, 4.56, 24.2], [4.17, 0.23, 25.45], [3.01, 2.75, 25.52], [1.52, 1.03, 26.82], [0.85, 3.59, 26.74], [4.81, 0.0, 27.17], [2.36, 2.63, 27.35], [3.27, 4.24, 27.56], [3.93, 1.61, 27.8], [0.59, 5.0, 28.91], [0.56, 0.02, 52.67], [3.9, 2.28, 52.67], [2.24, 3.77, 51.7], [4.65, 1.16, 51.71], [1.07, 2.04, 50.79], [3.42, 0.3, 50.75], [3.4, 2.92, 49.9], [1.09, 4.62, 49.89], [4.65, 3.78, 49.03], [2.24, 1.17, 48.9], [3.92, 4.87, 47.99], [0.55, 2.68, 47.99], [3.02, 2.2, 46.6], [1.45, 0.14, 46.6], [4.65, 3.77, 45.72], [2.24, 1.17, 45.53], [3.47, 0.28, 44.65], [1.0, 2.06, 44.66], [1.0, 4.66, 43.84], [3.46, 2.88, 43.85], [2.24, 3.77, 42.97], [4.65, 1.16, 42.78], [1.45, 2.74, 41.9], [3.03, 4.8, 41.89], [0.61, 0.14, 40.52], [3.86, 2.2, 40.51], [2.24, 3.77, 39.63], [4.65, 1.17, 39.44], [1.06, 2.05, 38.57], [3.42, 0.28, 38.56], [3.42, 2.88, 37.76], [1.06, 4.66, 37.76], [4.65, 3.77, 36.88], [2.24, 1.17, 36.69], [3.86, 4.8, 35.81], [0.61, 2.74, 35.81], [2.96, 2.29, 34.46], [1.52, 0.03, 34.39], [4.63, 3.79, 33.51], [2.24, 1.19, 33.41], [3.52, 0.39, 32.54], [0.95, 1.98, 32.57], [0.85, 4.46, 31.48], [3.29, 2.98, 31.59], [2.21, 3.79, 30.53], [4.67, 1.11, 30.67], [1.89, 2.67, 29.26], [2.96, 5.15, 29.96]], "largest_force_eV_per_A": 0.063}, "notes_on_the_results": {"known_limit": "Our DFT code often warns that a k-mesh, which is shifted off Γ, lacks the crystal's symmetry. For 107 bulk crystals with that warning, the HSE06 gaps were within 0.1 eV of VASP's. Its effect on the slabs is untested. Pbcn BiVO₄'s gap here, which adds spin–orbit shifts from r²SCAN in VASP to HSE06's edges at a set of k-points, is probably wider than HSE06's own. ", "warnings": ["GaF₃'s bare levels, and so the dipole, are those of its partly filled plane, and may be far from a real surface's. So may the line-up, where the crystals hardly bond.", "The calculated cell of GaF₃ differs in shape from its measured one by over 5%, so the fit and the strains may not be the real crystal's."]}, "run_times": ["structure search with the learned potential PET-MAD and D3 (96 atoms): 287 s on 16 vCPUs (AMD EPYC).", "r²SCAN+rVV10 potentials and edges of a bulk crystal in our DFT code, 2 runs (8 to 24 atoms): 7 to 9 s each on 16 vCPUs (AMD EPYC).", "HSE06 band edges of a bulk crystal in our DFT code (8 atoms): 15 s on 16 vCPUs (Intel Xeon).", "HSE06 band edges of a bulk crystal in our DFT code (24 atoms): 12 s on 60 vCPUs (AMD EPYC).", "r²SCAN+rVV10 relaxation of a slab in our DFT code, 3 runs (48 to 96 atoms): 29 to 392 s each on 16 vCPUs (AMD EPYC, Intel Xeon).", "r²SCAN+rVV10 single point of a slab in our DFT code, 3 runs (48 to 96 atoms): 28 to 131 s each on 16 vCPUs (AMD EPYC, Intel Xeon)."]}